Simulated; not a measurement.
{"film": "Ni", "face": "Ni(111)", "precursor": "Ni(CH2CHCH2)Cp", "co_reactants": ["CH3CH2I", "H2"], "abbreviations": {"CpH": "cyclopentadiene, C5H6", "Cp": "cyclopentadienyl, C5H5"}, "about": "A calculated cycle of thermal atomic layer deposition (ALD), in growth on one face of the film itself, so it says nothing of nucleation on another material. Its values are calculated, and use a measurement only where they say so. The precursor and the process may never have been tried, and volatility wasn't calculated. * marks an adsorbed species, (g) a gas and (s) a solid. Formulas show which atoms are joined, and no multiple bonds.", "caveat": "In rev-vdW-DF2's tests of this slab with Cl, CO and an adatom, a finer k-mesh than the energies' moved an energy of adsorption by up to 0.01 eV (0.8%), a wider cell (where the site was the same) by 0.007 eV (0.4%), and more held layers by 0.01 eV (0.6%), where the percentages are of those energies' mean size. r²SCAN+rVV10 makes the clean slab a stronger magnet than rev-vdW-DF2 does (0.81 μB an atom against 0.65), and can stand apart on it: counted from CH₄ and H₂, it puts a C atom 0.48 eV higher, against at most 0.13 on the pure metals without spin.", "series": ["Thermal ALD on Ni(111) with CH3CH2I and then H2, in which the metal's precursor changes", "Thermal ALD on Ni(111) from Ni(CH2CHCH2)Cp, in which the co-reactant changes", "Thermal ALD from Ni(CH2CHCH2)Cp and CH3CH2I and then H2, in which the film or its face changes"], "conditions": "Ni(CH2CHCH2)Cp at 10 Pa for 2 s, then CH3CH2I at 100 Pa for 10 s, then H2 at 100 Pa for 10 s, each followed by 5 s in vacuum.", "method": {"slab": "The slab was cut from the crystal at rev-vdW-DF2's lattice (a = 3.497 Å), and is 6.1 Å thick, with its lowest 50% of atoms held. It's a magnet in rev-vdW-DF2, with up to 0.7 μB on an atom, and the learned potentials that proposed its structures take no spin.", "dft": "Plane-wave PAW DFT in our DFT code. Each adsorbed fragment and each step was calculated alone on a slab about 11 to 14 Å wide. Learned potentials proposed poses and paths, and rev-vdW-DF2 gave the structures and the adsorbates' harmonic vibrations. r²SCAN+rVV10, optB88-vdW and RPBE are single points on those. optB88-vdW is close kin to rev-vdW-DF2, so their agreement shows little. RPBE has no dispersion, and can leave a molecule unbound on those structures, which acts as a false barrier to its landing, so its kinetics means little for bulky precursors.", "network": "The steps were listed by rule: the loss of each ligand, the scissions of small fragments, chosen transfers of H and of ligands, and the ways to volatile products. A step outside that list may be faster. A metal complex or silane that any of our cycles doses is taken only in the pose in which it lands, even where a step makes it on the face. Some have a form that is lower by 0.2 to about 2 eV, so such a step can be far too slow. A larger ligand breaks down only by the one or two routes that a rough search with the learned potential PET-MAD found easiest, and takes H in one order. That choice matters: for one Ru precursor, adding other cycles' carbon fragments cut the growth 7 to 600 times, and the precursor's own deposition thousands of times.", "rates": "Harmonic transition-state theory, on the adsorbates' own modes less a saddle's lowest, with those under 50 cm⁻¹ raised to that, and ideal gases with their full entropy. There's no tunnelling, and equivalent paths count once. Diffusion and a molecule's landing in its adsorbed state are assumed to have no barrier. An atom joins or leaves a solid, with no barrier, as a bare adatom. On a flat face a lone one usually lies well above the solid, so the last ligand may leave more easily at a real step or island. A metal atom can also do so with one of the face's O, as at a kink, and in a further run with one halogen. Either can give etching, which may or may not be real. Where DFT's layers of a compound film's own elements, or of Al or Zn, gather into islands, atoms also pass straight between those and the solids, which can speed etching as well as growth, though a step's values are a lone adatom's. Other atoms first have to leave theirs.", "simulation": "Our own mean-field rate equations, with 15 sites a nm² and nothing fitted to measurements, ran from the clean face for up to 100 cycles. Residues can go on building up for thousands, so even a growth that isn't marked as still changing may later fall, or stop. By-products never return, one with a metal, Si or B but no C or H leaves no faster than its vapour pressure in that functional allows (where it isn't also a reactant, and the calculated solids and 100 Pa of O2 can make it up; RPBE's is often many powers of ten above the others', and can give false etching), and the face keeps its structure. In a cycle, residues stay on top and block the face, and a solid that their chemical potentials favour is only noted. The precursor was also run by itself, on the steps that all its cycles on this face share, and once more with its metal's carbides, nitrides, oxides and phosphides free to grow and one atomic layer of the film within reach. Any carbon of its own can also become graphite, with no barrier, in a third such run, and in no other. In those three its own O, and its N except on a nitride, are crowded as its other fragments are. No other solid has a surface of its own, so the model can miss the growth of an oxide that ends a real window. The cycles ended sooner only where they repeated exactly, or were very slow to integrate. Any others are marked as still changing if their deposit varied by over 5% plus 0.005 atoms a nm² in the last 30, unless they swing. A swing's mean can depend on the time steps. Bare foreign adatoms that are under 1e-20 a site name no solid, unless the face also holds islands of them, or bare carbon chains.", "crowding": "A fragment's binding weakens as in DFT's layers of it, or of one with the same two or more atoms other than H, and steeply beyond the densest, which a small cell can make too sharp for a large ligand. Any other, and NH3, is raised by the layer's spreading pressure times its van der Waals footprint, and if it's volatile by at most its binding. Any attraction in DFT's layers is left out, unless single atoms gather into islands. A gas with a calculated vapour pressure counts as volatile above 1e-4 Pa, a sharp switch that can itself start or stop the growth. Only this cycle's own layers lend their curves, so another cycle on this face may crowd the same fragment differently. A molecule that may lie on top of the layer takes almost no room, so one that evaporates slowly can pile up past a layer. A metal complex's saddle is raised as its reactants are, and any other by the mean of its two sides. There are no hydrogen bonds between unlike species, so NH3 and H2O are hindered too much. In 5678 of our rev-vdW-DF2 calculations of a fragment or a saddle in a layer of another, made after this rule was chosen, the mean rise was 0.52 eV, and 0.80 eV by this rule, whose mean error was 0.50 eV (77% of the rises' mean size). 40% of those layers were of O, CO, Cl or F, and 75% on pure metals. A full layer can jam, since a step's products need their whole size in it, which can give a false lack of growth. Growth can be very sensitive to those sizes: making one residue 7% smaller cut one cycle's a hundredfold, and giving fragments that differ only in H their own sizes, in place of one, moved some onsets by over 200 K, in several functionals alike. The model also assumes that H crowds only H, that bare metal atoms crowd only each other, that a co-reactant's own O, N, halogen, Si, B, Al or Zn species crowd only each other (but for O beside a halide or oxide precursor), and that all the rest crowd each other. In DFT's layers those groups do crowd each other. The assumption stands in for a real layer's defects and for reactions on top of it, so the groups' amounts can add up to more than a real face holds. One further run has a single group. Where a layer was calculated in two cells, and its lone fragment binds more strongly in the wider one than in the narrower, that gain is left out, as is any smaller repulsion."}, "checks_against_measurements": ["This model missed our pass mark against published processes (70% of each outcome right, and temperatures within 50 K, better than guessing their median and 75% in order). So did an earlier version, whose cases guided its changes. It ran at its own doses, on flat faces, and is fitted to no case, but wasn't built blind to any. Growth counted, self-limited or not, at any temperature that the paper tried, unless one foreign solid stayed favoured. The figures are rev-vdW-DF2's. Its new cases are too few for a pass. Of 6 processes that grew the metal, it grew it in 3, but all of those are just old cases with one more dose. In 6 that grew an oxide or a nitride, it grew no metal, but nothing else either. For 7 precursors, its temperatures of decomposition were a mean 219 K from the published ones (42% of the absolute temperature; +162 K with its sign), or 120 K (23%; +40 K) if their carbon can become graphite, against 85 K for guessing their median. Many of the published ones are only upper bounds, and one is disputed. On the old cases, which are no test of the changes, it grew the metal in 19 of the 24 that did (RPBE in 4, and rev-vdW-DF2 in 2 if every adsorbate crowds every other), and wrongly in 3 of the 11 that didn't. It was off by 78 K (16%; +58 K) in 18 lowest reported temperatures of growth, against 47 K for guessing, and by 267 K (50%; +255 K) in 8 of decomposition, or 126 K (24%; +37 K) with graphite, against 86 K. Temperatures outside 50 to 650 °C count as those ends, and without graphite 9 of the 15 precursors didn't decompose below 650 °C. Most of the processes that grew the metal burn the ligands of Ru, Rh or Ir, and none confirms the model's growth from a chloride, or of a silicide or an aluminide.", "The model also missed our pass mark on published processes for Co, Cu, Ni, Pt, W and four nitrides, with no silicide or aluminide among them. They were listed beforehand, but the model was then changed after runs on closely related cycles, and a few weren't calculated. In rev-vdW-DF2 it grew the metal in 13 of 15 that did (7 if every adsorbate crowds every other, and 4 in RPBE), though two of those were only a Cu precursor's own decomposition. The count stayed at 13 until more of nitrogen's steps were added, which made it 14, but that came after these results had been seen, so the gain is no test. It grew the metal in just 2 of 12 more that had been set aside as poorer tests. It grew a conducting nitride in 2 of 10 that did, and only from 450 °C. Of 28 that gave an oxide, another nitride or nothing, it wrongly grew the conductor in 11 (4 with that crowding), and nothing in 14. With O₂ or O₃ as the only co-reactant, all 12 processes of Co, Cu, Ni and W really gave oxides, but it gave the metal in 7. It was off by a mean 122 K (23% of the absolute temperature; +89 K with its sign) in 11 lowest reported temperatures of growth, most of all on the nitrides, against 79 K for guessing their median. In 11 temperatures of decomposition, many only bounds and none on Cu or Ni, it was off by 264 K (51%; +264 K), or 135 K (26%; +84 K) with graphite, against 66 K. Those figures count as 650 °C the 2 that didn't grow below that, and the 7 that didn't decompose (1 with graphite).", "Against the tabulated enthalpies of 26 whole reactions of 12 precursors (halides, carbonyls and RuO₄), for each molecule of precursor, the mean absolute error was 1.57 eV (47% of the mean size) in rev-vdW-DF2, 1.59 (47%) in r²SCAN+rVV10, 1.94 (57%) in optB88-vdW and 1.76 (52%) in RPBE. Every one was too far uphill in every method, so the methods' spread doesn't show this error. VASP repeated three of them in all but RPBE, and was a further 0.05 to 0.36 eV uphill (2% to 13% of the error). In rev-vdW-DF2, 93 differences between them of over 0.3 eV (5.1 on average) were 15% off, and 95% had the right sign. So rev-vdW-DF2 missed our pass mark (0.5 eV and 15%). For 3 that burn two precursors' ligands, the mean absolute error was 5.53 eV (8.9% of the mean size) in rev-vdW-DF2, 4.46 (7.1%) in r²SCAN+rVV10, 5.67 (9.1%) in optB88-vdW and 4.88 (7.8%) in RPBE. So rev-vdW-DF2 missed our pass mark (the same).", "Against 15 barriers of small molecules on Ru, Rh, Ir and NiAl, derived from measurements (three are those of functionals that match molecular beams, one of them RPBE), the mean absolute error was 0.41 eV (46% of the mean size) in rev-vdW-DF2, 0.50 (55%) in r²SCAN+rVV10, 0.35 (39%) in optB88-vdW and 0.16 (18%) in RPBE. On average rev-vdW-DF2 put the 7 from the gas 0.56 eV (77%) too low, the 5 splittings on the surface 0.29 eV (31%) too low and the 3 recombinations 0.28 eV (22%) too high. In rev-vdW-DF2, 29 differences between them of over 0.2 eV (0.87 on average) were 58% off, and 86% had the right sign. So rev-vdW-DF2 missed our pass mark (0.2 eV and 25%, with differences under 50% off and 85% right in sign). RPBE met it. Trends between faces are barely tested. No measured case had a halogen, a precursor or a large ligand, or was on Mo or a silicide.", "Against 9 binding energies of H, O and small molecules on Ru, Rh and Ir, derived from measurements, the mean absolute error was 0.33 eV (29% of the mean size) in rev-vdW-DF2, 0.49 (43%) in r²SCAN+rVV10, 0.33 (29%) in optB88-vdW and 0.29 (25%) in RPBE. In rev-vdW-DF2, all of them were too strong. RPBE's error is mostly that of NH₃ and two alkanes, which it binds too weakly or not at all. In rev-vdW-DF2, 7 differences between them of over 0.2 eV (0.61 on average) were 25% off, and 100% had the right sign. So rev-vdW-DF2 missed our pass mark (0.2 eV and 25%, with differences under 50% off and 85% right in sign). Trends between faces are barely tested. No measured case had a halogen, a precursor or a large ligand, or was on Mo or a compound."], "this_network": {"fragments": 72, "steps": {"with a saddle": 85, "with no saddle on their lowest proposed path": 1, "with an estimated top": 6, "dropped, since a fragment of theirs falls apart by itself": 3}, "layers": 10}, "how_steps_are_given": "Each functional's list is the reaction energy and the barrier (electronic, in eV), and log10 of the rate constant per second at 200, 300 and 400 °C. All are for the bare face, and count from reactants that lie apart, so crowding changes them. A rate is the constant times each reactant's coverage, and a landing's is for one site at its dose's pressure. The bonds and the prefactor are rev-vdW-DF2's, and the prefactor goes with the electronic barrier at 300 °C. The lists of fastest steps rank only scissions, chosen transfers and desorption, and not additions or most other reverse steps, which may be faster.", "cycle": {"simulation": "rev-vdW-DF2's at 350 °C", "outcome": "self-limited growth", "its last cycle's balance for each Ni atom, to two figures, without traces but with side reactions, which an endless supply of gas can make huge": "Ni(CH2CHCH2)Cp(g) + 4.7 H2(g) → Ni(s) + 0.21 CpH(g) + 2.4 C2H4(g) + 2.1 CH4(g)", "route": "One closed route along that cycle's net flows, for one unit of Ni. Others run beside it, so its net reaction needn't be the balance. On balance this route takes up no CH3CH2I.", "net": {"reaction": "Ni(CH2CHCH2)Cp(g) + 3 H2(g) → Ni(s) + 4 C2H4(g)", "electronic energy, and free energy at 200, 300 and 400 °C with each gas at 1 bar, in eV": {"rev-vdW-DF2": [-0.39, -0.5, -0.6, -0.69], "r²SCAN+rVV10": [-0.44, -0.55, -0.65, -0.74], "optB88-vdW": [-0.54, -0.64, -0.75, -0.84], "RPBE": [-0.93, -1.04, -1.14, -1.23]}, "agreement": "The functionals agree on the sign at 300 °C, where they differ by up to 0.54 eV, or 69% of its mean size.", "by_other_methods": {"about": "Enthalpy at 298 K, partly from measurement. The gases and the solid's free atoms are in each method, in Gaussians, with rev-vdW-DF2's vibrations. The atoms condense by their elements' measured enthalpies of sublimation (CRC Handbook, 2000), and a compound forms from its elements in rev-vdW-DF2. It has no spin–orbit coupling, whose lowering of a heavy atom would put deposition further downhill. No rate or simulation uses it. Against the tabulated enthalpies of 12 reductions of gaseous halides and oxides by H₂, the mean absolute error was 0.46 eV (20% of the mean size) in ωB97M-V, 0.55 (23%) in ωB97M(2) and 0.35 (15%) in CCSD(T). So ωB97M-V missed our pass mark (0.5 eV and 15%). On the 26 reactions by which the slabs' methods were checked, the mean absolute error was 0.72 eV (21% of the mean size) in ωB97M-V, 0.85 (25%) in ωB97M(2) and 0.32 (9.4%) in CCSD(T). On the 3 that burn ligands, the mean absolute error was 1.68 eV (2.7% of the mean size) in ωB97M-V, 1.68 (2.7%) in ωB97M(2) and 0.32 (2.1%) in CCSD(T) (on the 1 that gave a value). No scored case had Rh or Ir. The double hybrid ωB97M(2) can break down on Ni and Co complexes: it gives 4.0 eV for Ni(CO)4 → Ni + 4 CO, over twice CCSD(T)'s 1.9. No scored case had Co.", "enthalpy_at_25_°C_eV": {"CCSD(T)": 0.05, "ωB97M-V": -1.0, "ωB97M(2)": 1.05}}}, "doses": [{"dose": "Ni(CH2CHCH2)Cp", "sum": "Ni(CH2CHCH2)Cp(g) → Ni(s) + 2 CCHCHC* + 3 H2(g)", "steps": [{"step": "Ni(CH2CHCH2)Cp(g) → Ni(CH2CHCH2)(Cp)*", "rev-vdW-DF2": [-1.08, 0.0, 3.8, 3.8, 3.7], "r²SCAN+rVV10": [-1.18, 0.0, 3.8, 3.8, 3.7], "optB88-vdW": [-1.03, 0.0, 3.8, 3.8, 3.7], "RPBE": [0.55, 0.55, -6.0, -4.9, -4.1]}, {"step": "Ni(CH2CHCH2)(Cp)* → Ni(cyclo[CCHCHCHCH])(CH2CHCH2)* + H*", "rev-vdW-DF2": [-1.73, 0.55, 8.1, 9.0, 9.6], "r²SCAN+rVV10": [-1.84, 0.5, 8.6, 9.3, 9.9], "optB88-vdW": [-1.71, 0.53, 8.3, 9.1, 9.7], "RPBE": [-1.18, 0.42, 9.5, 10.1, 10.6], "bonds_at_the_saddle": "C–H 1.65 Å", "log10_prefactor": 13.8}, {"step": "Ni(cyclo[CCHCHCHCH])(CH2CHCH2)* → Ni(CH2CHCH2)* + cyclo[CCHCHCHCH]*", "note": "Its lowest proposed path only rose, with no saddle, so the barrier is a lower bound for that path.", "rev-vdW-DF2": [0.91, 0.91, 4.4, 6.0, 7.1], "r²SCAN+rVV10": [1.04, 1.04, 3.0, 5.0, 6.4], "optB88-vdW": [0.88, 0.88, 4.7, 6.4, 7.4], "RPBE": [0.62, 0.69, 6.1, 7.3, 8.2], "log10_prefactor": 14.0}, {"step": "cyclo[CCHCHCHCH]* → CHCHCHCHC*", "rev-vdW-DF2": [-0.25, 0.58, 7.0, 8.0, 8.7], "r²SCAN+rVV10": [-0.37, 0.61, 6.7, 7.7, 8.5], "optB88-vdW": [-0.23, 0.65, 6.2, 7.4, 8.2], "RPBE": [-0.17, 0.7, 5.7, 6.9, 7.8], "bonds_at_the_saddle": "C–C 1.92 Å", "log10_prefactor": 13.1}, {"step": "CHCHCHCHC* → CHCCHCHC* + H*", "rev-vdW-DF2": [-0.28, 0.75, 6.7, 7.9, 8.8], "r²SCAN+rVV10": [-0.09, 0.98, 4.2, 5.9, 7.0], "optB88-vdW": [-0.24, 0.76, 6.6, 7.8, 8.6], "RPBE": [0.72, 7.0, 8.2, 9.0], "bonds_at_the_saddle": "C–H 1.52 Å", "log10_prefactor": 14.5}, {"step": "CHCCHCHC* → CCHCHC* + CH*", "rev-vdW-DF2": [0.39, 1.11, 1.4, 3.4, 4.8], "r²SCAN+rVV10": [0.41, 1.06, 1.9, 3.8, 5.2], "optB88-vdW": [0.43, 1.18, 0.7, 2.8, 4.3], "RPBE": [0.55, 1.32, -0.8, 1.6, 3.3], "bonds_at_the_saddle": "C–C 1.93 Å", "log10_prefactor": 13.2}, {"step": "Ni(CH2CHCH2)* → Ni* + CH2CHCH2*", "rev-vdW-DF2": [0.11, 0.42, 7.8, 8.5, 9.0], "r²SCAN+rVV10": [-0.05, 0.32, 8.9, 9.4, 9.8], "optB88-vdW": [0.26, 0.46, 7.4, 8.1, 8.7], "RPBE": [0.72, 0.9, 2.7, 4.3, 5.4], "bonds_at_the_saddle": "Ni–C 2.65 Å", "log10_prefactor": 12.2}, {"step": "CH2CHCH2* → CH2CHCH* + H*", "rev-vdW-DF2": [0.0, 0.55, 8.3, 9.1, 9.7], "r²SCAN+rVV10": [0.01, 0.59, 7.9, 8.8, 9.4], "optB88-vdW": [0.04, 0.6, 7.8, 8.7, 9.4], "RPBE": [0.07, 0.62, 7.5, 8.5, 9.2], "bonds_at_the_saddle": "C–H 1.75 Å", "log10_prefactor": 14.0}, {"step": "CH2CHCH* → CHCHCH* + H*", "rev-vdW-DF2": [-0.13, 0.45, 9.5, 10.1, 10.6], "r²SCAN+rVV10": [-0.06, 0.5, 8.9, 9.7, 10.3], "optB88-vdW": [-0.11, 0.49, 9.0, 9.8, 10.3], "RPBE": [-0.05, 8.8, 9.6, 10.2], "bonds_at_the_saddle": "C–H 1.70 Å", "log10_prefactor": 14.1}, {"step": "CHCHCH* → C2H2* + CH*", "rev-vdW-DF2": [-0.28, 0.75, 5.2, 6.6, 7.6], "r²SCAN+rVV10": [-0.17, 0.81, 4.7, 6.1, 7.1], "optB88-vdW": [-0.23, 0.83, 4.5, 6.0, 7.0], "RPBE": [-0.25, 0.81, 4.7, 6.1, 7.2], "bonds_at_the_saddle": "C–C 1.98 Å", "log10_prefactor": 13.2}, {"step": "2 CH* → C2H2*", "rev-vdW-DF2": [-0.32, 0.75, 5.0, 6.5, 7.4], "r²SCAN+rVV10": [-0.52, 0.66, 6.0, 7.3, 8.1], "optB88-vdW": [-0.28, 0.78, 4.6, 6.1, 7.2], "RPBE": [-0.31, 0.78, 4.7, 6.2, 7.2], "bonds_at_the_saddle": "C–C 1.90 Å", "log10_prefactor": 13.0}, {"step": "C2H2* → CHC* + H*", "times": "2", "rev-vdW-DF2": [0.31, 1.13, 2.9, 4.8, 6.1], "r²SCAN+rVV10": [1.13, 2.9, 4.8, 6.2], "optB88-vdW": [0.34, 1.17, 2.4, 4.4, 5.8], "RPBE": [0.39, 1.24, 1.7, 3.9, 5.3], "bonds_at_the_saddle": "C–H 1.77 Å", "log10_prefactor": 14.7}, {"step": "2 CHC* → CCHCHC*", "rev-vdW-DF2": [1.1, 1.1, 3.2, 4.6], "r²SCAN+rVV10": [-0.21, 1.11, 1.0, 3.1, 4.5], "optB88-vdW": [-0.34, 1.11, 1.0, 3.1, 4.6], "RPBE": [-0.37, 1.12, 0.9, 3.0, 4.5], "bonds_at_the_saddle": "C–C 1.98 Å", "log10_prefactor": 12.8}, {"step": "2 H* → H2*, with no saddle by assumption", "times": "3", "note": "Many starts of H2* fell apart as they relaxed on the learned potential PET-MAD, so the simulation lets it split and rejoin with no saddle, beside any path that has one. DFT didn't test that.", "reaction_energy_eV": {"rev-vdW-DF2": 0.82, "r²SCAN+rVV10": 0.85, "optB88-vdW": 0.79, "RPBE": 0.76}}, {"step": "H2* → H2(g)", "times": "3", "rev-vdW-DF2": [0.26, 0.26, 11.8, 12.2, 12.4], "r²SCAN+rVV10": [0.35, 0.35, 10.9, 11.4, 11.7], "optB88-vdW": [0.2, 0.2, 12.5, 12.7, 12.9], "RPBE": [0.0, 0.0, 13.0, 13.1, 13.1], "log10_prefactor": 14.4}, {"step": "Ni* → Ni(s)", "reaction_energy_eV": {"rev-vdW-DF2": -1.17, "r²SCAN+rVV10": -1.26, "optB88-vdW": -1.11, "RPBE": -1.05}}]}, {"dose": "H2", "sum": "2 CCHCHC* + 6 H2(g) → 4 C2H4(g)", "steps": [{"step": "CCHCHC* → 2 CHC*", "times": "2", "rev-vdW-DF2": [1.38, -0.5, 2.0, 3.8], "r²SCAN+rVV10": [0.21, 1.32, 0.2, 2.5, 4.2], "optB88-vdW": [0.34, 1.45, -1.2, 1.4, 3.3], "RPBE": [0.37, 1.49, -1.6, 1.1, 3.0], "bonds_at_the_saddle": "C–C 1.98 Å", "log10_prefactor": 14.2}, {"step": "H2(g) → H2*", "times": "6", "rev-vdW-DF2": [-0.26, 0.0, 5.8, 5.7, 5.7], "r²SCAN+rVV10": [-0.35, 0.0, 5.8, 5.7, 5.7], "optB88-vdW": [-0.2, 0.0, 5.8, 5.7, 5.7], "RPBE": [0.0, 0.0, 4.2, 4.4, 4.5]}, {"step": "H2* → 2 H*, with no saddle by assumption", "times": "6", "note": "Many starts of H2* fell apart as they relaxed on the learned potential PET-MAD, so the simulation lets it split and rejoin with no saddle, beside any path that has one. DFT didn't test that.", "reaction_energy_eV": {"rev-vdW-DF2": -0.82, "r²SCAN+rVV10": -0.85, "optB88-vdW": -0.79, "RPBE": -0.76}}, {"step": "CHC* + H* → C2H2*", "times": "4", "rev-vdW-DF2": [-0.31, 0.82, 5.1, 6.6, 7.7], "r²SCAN+rVV10": [0.84, 4.9, 6.5, 7.6], "optB88-vdW": [-0.34, 0.83, 4.9, 6.5, 7.6], "RPBE": [-0.39, 0.85, 4.8, 6.3, 7.5], "bonds_at_the_saddle": "C–H 1.77 Å", "log10_prefactor": 13.8}, {"step": "C2H2* + H* → CH2CH*", "times": "4", "rev-vdW-DF2": [0.68, 0.93, 3.0, 4.7, 6.0], "r²SCAN+rVV10": [0.66, 0.91, 3.1, 4.8, 6.0], "optB88-vdW": [0.59, 0.93, 3.0, 4.7, 6.0], "RPBE": [0.53, 0.88, 3.4, 5.1, 6.3], "bonds_at_the_saddle": "C–H 1.27 Å", "log10_prefactor": 12.9}, {"step": "CH2CH* + H* → C2H4*", "times": "4", "rev-vdW-DF2": [-0.02, 0.58, 7.2, 8.3, 9.1], "r²SCAN+rVV10": [-0.04, 0.58, 7.2, 8.4, 9.1], "optB88-vdW": [-0.08, 0.58, 7.1, 8.3, 9.1], "RPBE": [-0.13, 0.57, 7.3, 8.4, 9.2], "bonds_at_the_saddle": "C–H 1.75 Å", "log10_prefactor": 13.4}, {"step": "C2H4* → C2H4(g)", "times": "4", "rev-vdW-DF2": [1.1, 1.1, 5.0, 7.0, 8.3], "r²SCAN+rVV10": [1.29, 1.29, 3.0, 5.3, 6.9], "optB88-vdW": [1.01, 1.01, 5.9, 7.8, 9.0], "RPBE": [0.24, 0.24, 13.0, 13.1, 13.1], "log10_prefactor": 16.7}]}]}, "competing_reactions": {"fastest_steps_of_each_reactant_and_ligand": {"Ni(CH2CHCH2)(Cp)*": [{"step": "Ni(CH2CHCH2)(Cp)* → Ni(cyclo[CCHCHCHCH])(CH2CHCH2)* + H*", "values": "as above"}, {"step": "Ni(CH2CHCH2)(Cp)* → Ni(CH2CHCH2)* + (Cp)*", "rev-vdW-DF2": [-1.5, 8.1, 8.8, 9.3], "r²SCAN+rVV10": [-1.48, 0.52, 7.5, 8.3, 8.9], "optB88-vdW": [-1.55, 0.48, 8.0, 8.7, 9.2], "RPBE": [-1.3, 0.77, 4.9, 6.1, 7.0], "bonds_at_the_saddle": "Ni–C 1.99 Å", "log10_prefactor": 12.9}, {"step": "Ni(CH2CHCH2)(Cp)* → Ni(CH2CHCH)(Cp)* + H*", "rev-vdW-DF2": [-1.61, 0.55, 7.8, 8.6, 9.2], "r²SCAN+rVV10": [-1.85, 8.2, 8.9, 9.5], "optB88-vdW": [-1.55, 0.55, 7.8, 8.6, 9.2], "RPBE": [-1.2, 0.4, 9.4, 9.9, 10.3], "bonds_at_the_saddle": "C–H 1.50 Å", "log10_prefactor": 13.4}, {"step": "Ni(CH2CHCH2)(Cp)* → Ni(CH2CHCH2)Cp(g)", "rev-vdW-DF2": [1.08, 1.08, 5.5, 7.4, 8.8], "r²SCAN+rVV10": [1.18, 1.18, 4.4, 6.5, 8.0], "optB88-vdW": [1.03, 1.03, 6.1, 7.9, 9.1], "RPBE": [-0.55, 0.0, 13.0, 13.1, 13.1], "log10_prefactor": 16.9}], "CH3CH2I*": [{"step": "CH3CH2I* → CH3CH* + H* + I*", "note": "Its top isn't a converged saddle, but is held where a learned potential's was. In DFT further bonds parted beyond its top. No minimum was found for CH3CHI*, whose pieces stand for it.", "rev-vdW-DF2": [-1.4, 8.9, 9.4, 9.7], "r²SCAN+rVV10": [-1.62, 0.25, 9.3, 9.7, 9.9], "optB88-vdW": [-1.26, 0.33, 8.5, 9.0, 9.4], "RPBE": [-0.99, 6.5, 7.4, 8.0], "log10_prefactor": 11.9}, {"step": "CH3CH2I* → C2H5* + I*", "note": "Its top isn't a converged saddle, but is held where a learned potential's was.", "rev-vdW-DF2": [-1.13, 7.9, 8.8, 9.4], "r²SCAN+rVV10": [-1.47, 0.41, 9.0, 9.6, 10.1], "optB88-vdW": [-1.04, 0.54, 7.6, 8.5, 9.1], "RPBE": [-0.8, 0.75, 5.4, 6.7, 7.6], "log10_prefactor": 13.2}, {"step": "CH3CH2I* → CH3CH2I(g)", "rev-vdW-DF2": [1.1, 1.1, 4.9, 6.8, 8.1], "r²SCAN+rVV10": [1.18, 1.18, 4.0, 6.1, 7.5], "optB88-vdW": [1.11, 1.11, 4.8, 6.7, 8.0], "RPBE": [0.15, 0.15, 13.0, 13.1, 13.1], "log10_prefactor": 16.5}], "H2*": [{"step": "H2* → 2 H*", "rev-vdW-DF2": [-0.82, 0.07, 13.0, 13.1, 13.1], "r²SCAN+rVV10": [-0.85, 0.07, 13.0, 13.1, 13.1], "optB88-vdW": [-0.79, 0.1, 12.8, 12.9, 12.9], "RPBE": [-0.76, 0.09, 12.9, 13.0, 13.0], "bonds_at_the_saddle": "H–H 1.13 Å", "log10_prefactor": 13.7}, {"step": "H2* → H2(g)", "values": "as above"}], "CH2CHCH2*": [{"step": "CH2CHCH2* → CH2CHCH* + H*", "values": "as above"}], "(Cp)*": [{"step": "(Cp)* → CHCHCHCHCH*", "rev-vdW-DF2": [0.52, 0.9, 3.6, 5.2, 6.3], "r²SCAN+rVV10": [0.49, 0.91, 3.6, 5.1, 6.3], "optB88-vdW": [0.61, 0.97, 2.9, 4.6, 5.8], "RPBE": [0.7, 1.02, 2.4, 4.2, 5.4], "bonds_at_the_saddle": "C–C 2.04 Å", "log10_prefactor": 13.2}, {"step": "(Cp)* → cyclo[CCHCHCHCH]* + H*", "rev-vdW-DF2": [0.67, 1.19, 2.2, 4.2, 5.6], "r²SCAN+rVV10": [0.68, 1.25, 1.6, 3.7, 5.1], "optB88-vdW": [0.72, 1.24, 1.6, 3.7, 5.2], "RPBE": [0.74, 1.28, 1.2, 3.4, 4.9], "bonds_at_the_saddle": "C–H 1.89 Å", "log10_prefactor": 14.7}]}, "the_precursor_alone": {"about": "One dose and purge of the precursor on the clean face at 400 °C, in rev-vdW-DF2's simulation.", "gases_given_off_less_taken_up_per_nm2": {"H2(g)": 6.8, "Ni(CH2CHCH2)Cp(g)": -2.2, "C2H2(g)": 0.0097}, "left_on_each_nm2": {"CCHCHC*": 2.3, "CCHCCHC*": 0.99, "CHCCHC*": 0.78}, "one_of_its_routes": "Ni(CH2CHCH2)Cp(g) → Ni(s) + 2 CCHCHC* + 3 H2(g)", "steps": [{"step": "Ni(CH2CHCH2)Cp(g) → Ni(CH2CHCH2)(Cp)*", "values": "as above"}, {"step": "Ni(CH2CHCH2)(Cp)* → Ni(cyclo[CCHCHCHCH])(CH2CHCH2)* + H*", "values": "as above"}, {"step": "Ni(cyclo[CCHCHCHCH])(CH2CHCH2)* → Ni(CH2CHCH2)* + cyclo[CCHCHCHCH]*", "values": "as above"}, {"step": "cyclo[CCHCHCHCH]* → CHCHCHCHC*", "values": "as above"}, {"step": "CHCHCHCHC* → CHCCHCHC* + H*", "values": "as above"}, {"step": "CHCCHCHC* → CCHCHC* + CH*", "values": "as above"}, {"step": "Ni(CH2CHCH2)* → Ni* + CH2CHCH2*", "values": "as above"}, {"step": "CH2CHCH2* → CH2CHCH* + H*", "values": "as above"}, {"step": "CH2CHCH* → CHCHCH* + H*", "values": "as above"}, {"step": "CHCHCH* → C2H2* + CH*", "values": "as above"}, {"step": "2 CH* → C2H2*", "values": "as above"}, {"step": "C2H2* → CHC* + H*", "times": "2", "values": "as above"}, {"step": "2 CHC* → CCHCHC*", "values": "as above"}, {"step": "2 H* → H2*, with no saddle by assumption", "times": "3", "values": "as above"}, {"step": "H2* → H2(g)", "times": "3", "values": "as above"}, {"step": "Ni* → Ni(s)", "values": "as above"}]}, "by_thermodynamics": {"about": "Each reactant's most favourable overall reaction by itself or with the film, whatever its rate, among the calculated solids and this network's gases, by rev-vdW-DF2's free energy at 300 °C.", "Ni(CH2CHCH2)Cp": {"reaction": "Ni(CH2CHCH2)Cp(g) → Ni(s) + 11/2 C(s) + 5/2 CH4(g)", "electronic energy, and free energy at 200, 300 and 400 °C with each gas at 1 bar, in eV": {"rev-vdW-DF2": [-4.39, -5.11, -5.25, -5.38], "r²SCAN+rVV10": [-4.53, -5.25, -5.39, -5.52], "optB88-vdW": [-4.5, -5.22, -5.36, -5.49], "RPBE": [-3.59, -4.31, -4.45, -4.57]}, "agreement": "The functionals agree on the sign at 300 °C, where they differ by up to 0.94 eV, or 18% of its mean size."}, "CH3CH2I": {"reaction": "1/2 Ni(s) + CH3CH2I(g) → 1/2 NiI2(s) + 3/4 C(s) + 5/4 CH4(g)", "electronic energy, and free energy at 200, 300 and 400 °C with each gas at 1 bar, in eV": {"rev-vdW-DF2": [-1.06, -1.09, -1.09, -1.08], "r²SCAN+rVV10": [-1.4, -1.42, -1.42, -1.42], "optB88-vdW": [-1.18, -1.21, -1.21, -1.2], "RPBE": [-0.65, -0.67, -0.67, -0.67]}, "agreement": "The functionals agree on the sign at 300 °C, where they differ by up to 0.75 eV, or 68% of its mean size."}, "H2": "none"}, "decomposition_in_the_gas": {"method": "Single points in Gaussian bases in our DFT code, on PBE0-D3(BJ) structures, for the single steps that a search with the learned potential OrbMol-v2 found likeliest. Saddles have transition-state theory's rates, and bonds that break without one a ceiling, from rejoining at every collision. The rates are for 10 Pa of the vapour in 100 Pa of N2, and are forward ones alone, so less is lost where the products rejoin. Surfaces, chains and routes of several steps aren't counted, and can be far faster. Against 5 measured rates of silanes' and aluminium alkyls' eliminations at high pressure, the rates were off by a mean factor of 18.1 in ωB97M-V, 19.8 in PBE0-D3(BJ) and 86.0 in r²SCAN-D4. As free-energy barriers, in ωB97M-V, 8 differences between them of over 0.2 eV (0.68 on average) were 29% off, and 100% had the right sign. So ωB97M-V missed our pass mark (tenfold, with differences under 50% off and 85% right in sign). No transition metal's rate was checked, nor the slowing at low pressure. These rates aren't in the simulation.", "Ni(CH2CHCH2)Cp": {"fastest_at_400_°C": "Ni(CH2CHCH2)Cp → NiHCp + CH2CCH2", "doubts": ["Some of these results are doubtful; see the notes after them."], "log10 of a ceiling on the calculated channels' forward rate per second at 200, 300 and 400 °C": {"ωB97M-V": [-7.3, -2.6, 0.7], "PBE0-D3(BJ)": [-8.6, -3.6, -0.2], "r²SCAN-D4": [-12.4, -6.8, -2.9], "ωB97M(2)": [-23.1, -15.6, -10.4], "CCSD(T)": [-15.0, -8.9, -4.7]}, "notes_on_the_results": {"doubts": ["The fastest channel, Ni(CH2CHCH2)Cp → NiHCp + CH2CCH2, needs a change of spin, so its real rate may be lower by many powers of ten.", "ωB97M-V's energy of Ni(CH2CHCH2)Cp → NiHCp + CH2CCH2 is 70 kJ/mol below CCSD(T)'s 337 (both electronic), so the main value is unsure.", "The energy of Ni(CH2CHCH2)Cp → NiHCp + CH2CCH2 by ωB97M(2) lies 97 kJ/mol outside the other functionals' 267 to 313 (all electronic). Either side may be wrong."]}}, "CH3CH2I": {"fastest_at_400_°C": "CH3CH2I → C2H5 + I", "log10 of a ceiling on the calculated channels' forward rate per second at 200, 300 and 400 °C": {"ωB97M-V": [-9.1, -5.1, -2.4], "PBE0-D3(BJ)": [-9.4, -5.3, -2.5], "r²SCAN-D4": [-8.0, -4.2, -1.5], "ωB97M(2)": [-10.2, -6.0, -3.1], "CCSD(T)": [-10.0, -5.8, -3.0]}}, "H2": {"fastest_at_400_°C": "H2 → 2 H", "log10 of a ceiling on the calculated channels' forward rate per second at 200, 300 and 400 °C": {"ωB97M-V": [-39.8, -31.6, -25.8], "PBE0-D3(BJ)": [-38.0, -30.1, -24.5], "r²SCAN-D4": [-39.4, -31.3, -25.6], "ωB97M(2)": [-39.8, -31.6, -25.8], "CCSD(T)": [-40.2, -31.9, -26.1]}}}}, "simulated_growth": {"about": "Simulated every 25 °C. Growth is the metal's atoms a nm² in the last cycle, and counts from 0.15. It's unlimited, as in chemical vapour deposition, if it's over 30 or if a dose of the precursor by itself still deposits over a quarter as much after 200 to 1,900 s of it, on the shared steps, which lack any traps or routes that this cycle's add. That deposit may then still be changing, by tenfold or more. What one reactant deposits otherwise is named at about that share, and etching is a net loss of the metal. Such rates assume an endless supply of gas. Self-limited growth needn't be saturated, since the cycle may clear the residues that stop a reactant by itself. A window is where growth is self-limited, the metal's share of the deposit is within 9 at.% of the film's, the precursor doesn't go on depositing with its residues, and no foreign solid is named. One is named only if it's favoured at the end of every dose (in unlimited growth, of the precursor's), among the elements and the incomplete set of compounds, nearly all binary, that were calculated. The face also has to hold over one atom a nm² of each of its foreign elements, even if only in whole ligands, so a solid may be favoured within a window too. Of several, the one that gains most for each of its atoms is named, though another may be more stable. All four functionals put every checked deposition from a halide, a carbonyl or RuO4 too far uphill, by about half of its enthalpy's mean size, so a lack of growth, or etching, may be false even where they agree.", "doubt": "The precursor's carbon has no sink in the model's main runs, so any that stays shuts the face, and limits the growth by assumption. A lack of deposition by the precursor alone, or a window's upper end, is therefore no sign that it's stable. In the other limit, if its carbon can also become graphite with no barrier, which may be too easy, the precursor alone first goes on depositing at 300 °C in rev-vdW-DF2. Only bare C atoms and chains become graphite, so any other fragments can jam the face, and delay that by over 100 K.", "rev-vdW-DF2": {"°C": [100, 150, 200, 250, 300, 350, 400], "Ni in a cycle": [0.09, 0.072, 0.18, 1.7, 2.1, 2.2, 2.2], "Ni from the precursor alone, with no sink for its carbon": [0, 0, 0, 0, 0, 0, 0], "Ni from the precursor alone, if its residues can form solids, and its carbon graphite, with no barrier": [0, 0, 0, 0, 3.8, 17, 400], "still_changing_in_the_last_cycle": "75 °C", "C left in broken ligands by its first dose": [12, 14, 16, 17, 17, 17, 17], "at_175_°C_where_the_cycles_give_no_growth": {"left_on_each_nm2": {"I*": 4.8, "CCHCHC*": 2.1, "CCHCCHC*": 0.85, "CHCCHC*": 0.77}, "most_limiting_step": "CpH* → CpH(g), in the dose and purge of H2. Its barrier on the bare face is 1.73 eV. Made ten times faster both ways, it raises the growth a few cycles later from 0.099 to 0.25, the most of 31 tried that pile up no residue. Over the last 20 of 200 more cycles the mean growth is 0.26 with that haste, and 0.099 without."}}, "r²SCAN+rVV10": {"°C": [100, 150, 200, 250, 300, 350, 400], "Ni in a cycle": [0.019, 0.4, 0.54, 2.1, 2.2, 2.2, 2.2], "Ni from the precursor alone, with no sink for its carbon": [0, 0, 0.013, 0, 0, 0, 0], "Ni from the precursor alone, if its residues can form solids, and its carbon graphite, with no barrier": [0, 0, 0.021, 2.8, 9.4, 28, 540], "C left in broken ligands by its first dose": [11, 12, 13, 17, 18, 18, 18], "at_125_°C_where_the_cycles_give_no_growth": {"left_on_each_nm2": {"I*": 5.3, "Ni(cyclo[CCHCHCHCH])(CH2CHCH2)*": 1.4, "H*": 0.84, "CHCHCCHC*": 0.28}, "most_limiting_step": "Ni(cyclo[CCHCHCHCH])(CH2CHCH2)* → Ni(CH2CHCH2)* + cyclo[CCHCHCHCH]*, in the dose and purge of H2. Its barrier on the bare face is 1.04 eV. Made ten times faster both ways, it raises the growth a few cycles later from 0.12 to 0.32, the most of 28 tried that pile up no residue. Over the last 20 of 200 more cycles the mean growth is 0.32 with that haste, and 0.12 without."}}, "optB88-vdW": {"°C": [100, 150, 200, 250, 300, 350, 400], "Ni in a cycle": [0.084, 0.35, 0.35, 0.93, 2.1, 2.2, 2.2], "Ni from the precursor alone, with no sink for its carbon": [0, 0.0061, 0, 0, 0, 0, 0], "Ni from the precursor alone, if its residues can form solids, and its carbon graphite, with no barrier": [0, 0.0061, 0, 0, 2.7, 14, 260], "C left in broken ligands by its first dose": [12, 13, 16, 16, 17, 17, 17], "at_125_°C_where_the_cycles_give_no_growth": {"left_on_each_nm2": {"I*": 4.8, "CCHCHC*": 1.8, "CCHCCHC*": 0.95, "CHCCHC*": 0.8}, "most_limiting_step": "CpH* → CpH(g), in the dose and purge of H2. Its barrier on the bare face is 1.64 eV. Made ten times faster both ways, it raises the growth a few cycles later from 0.12 to 0.24, the most of 24 tried that pile up no residue. Over the last 20 of 200 more cycles the mean growth is 0.25 with that haste, and 0.12 without."}}, "RPBE": {"outcomes": {"50 to 650 °C": "no growth of Ni"}, "°C": [100, 150, 200, 250, 300, 350, 400], "Ni in a cycle": [0, 0, 0, 0, 0, 0, 0], "Ni from the precursor alone, with no sink for its carbon": [0, 0, 0, 0, 0, 0, 0], "Ni from the precursor alone, if its residues can form solids, and its carbon graphite, with no barrier": [0, 0, 0, 0, 0, 0, 0], "C left in broken ligands by its first dose": [0, 0, 0, 0, 0, 0, 0], "at_400_°C_where_the_cycles_give_no_growth": {"left_on_each_nm2": {"I*": 2.5}}}, "rev-vdW-DF2, if every adsorbate crowds every other": {"50 °C": "no growth of Ni, with solid C favoured", "75 °C": "self-limited growth, with solid C favoured", "100 to 125 °C": "no growth of Ni", "150 to 225 °C": "no growth of Ni, with solid C favoured", "250 °C": "self-limited growth, with solid C favoured", "275 to 600 °C": "self-limited growth", "625 to 650 °C": "unlimited growth, with solid C favoured"}, "rev-vdW-DF2, if a metal atom can join or leave the film with one halogen, as at a kink": {"50 to 175 °C": "no growth of Ni, with solid C favoured", "200 to 250 °C": "self-limited growth, with solid C favoured", "275 to 650 °C": "self-limited growth"}}, "one_simulated_cycle": {"about": "Cycle 26 of rev-vdW-DF2's simulation at 350 °C, on each nm². Only the largest amounts are given.", "doses": [{"dose": "Ni(CH2CHCH2)Cp", "gases_given_off_less_taken_up": {"H2(g)": 6.7, "Ni(CH2CHCH2)Cp(g)": -2.2}, "left_after_its_purge": {"I*": 4.7, "CCHCHC*": 2.9, "CHCCHC*": 0.76, "CCHCCHC*": 0.56}}, {"dose": "CH3CH2I", "gases_given_off_less_taken_up": {"H2(g)": 0.063, "CH3CH2I(g)": -0.041, "C2H4(g)": 0.018}, "left_after_its_purge": {"I*": 4.8, "CCHCHC*": 2.9, "CHCCHC*": 0.76, "CCHCCHC*": 0.6}}, {"dose": "H2", "gases_given_off_less_taken_up": {"H2(g)": -17, "C2H4(g)": 5.2, "CH4(g)": 4.7, "CpH(g)": 0.46, "HI(g)": 0.038, "CH3CHCH2(g)": 0.013}, "left_after_its_purge": {"I*": 4.7}}]}, "simulated_window_up_to_400_°C": {"rev-vdW-DF2": "275 to 400 °C", "r²SCAN+rVV10": "250 to 400 °C", "optB88-vdW": "275 to 400 °C", "RPBE": "none", "agreement": "The functionals disagree on whether there is one.", "rev-vdW-DF2, if every adsorbate crowds every other": "275 to 400 °C", "rev-vdW-DF2, if a metal atom can join or leave the film with one halogen, as at a kink": "275 to 400 °C", "what the precursor's own deposition leaves of each window if its carbon can also become graphite with no barrier": {"rev-vdW-DF2": "275 °C", "r²SCAN+rVV10": "275 °C", "optB88-vdW": "275 °C"}, "caveat": "Within rev-vdW-DF2's window, a long dose of the precursor by itself favours solid C. It might go on decomposing on that solid, which the model can't show, so a real window may end far lower.", "solids_within_a_cycle": "At 350 °C rev-vdW-DF2 favours solid C after Ni(CH2CHCH2)Cp, by 1.00 eV an atom; and C after CH3CH2I, by 1.05 eV an atom. The model keeps such atoms on top, for another dose to remove, so a real film may be less pure, or that solid.", "self-limited growth, without the window's other conditions": {"rev-vdW-DF2": "200 to 400 °C", "r²SCAN+rVV10": "150 to 400 °C", "optB88-vdW": "150 to 400 °C", "RPBE": "none"}}}